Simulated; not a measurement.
{"formula": "Fe3PdAs4", "space_group": "Pm", "property": "relaxed structure and formation energy", "method": {"name": "r²SCAN", "program": "dft", "known_error": "On magnetic metals in our tests, it missed measured formation enthalpies by 0.08 eV per atom and volumes by 2% on average. Its competing phases and elements may have used any of our builds. Put on one zero, their energies agreed within 0.13 meV per atom in nine of ten, but about one magnetic run in fifty ended in another state."}, "notes": ["A learned potential took the relaxation's first steps, and DFT finished it. No distortion of lower symmetry was looked for, except any that an order of spins or orbitals brings, so the crystal may be unstable against one.", "The hull is built from a list of measured and predicted phases of these elements, in the same method. Most of those were relaxed by a learned potential and then loosely by DFT, which in a few left the potential's cell as it was.", "In our tests the cohesive energies of 22 transition metals missed by 0.4 eV per atom on average, and a compound carries its elements' errors in proportion.", "The states at the Fermi level are averaged over about 0.1 eV.", "A label such as Fe1 counts that element's sites, in the structure's order.", "Our list of phases has no other structure of this formula, so none was compared.", "r²SCAN puts the magnetic metals Cr, Fe and Co too low in energy beside many of their compounds, so one that has been made can seem unstable, most of all where that element is among its competing phases. In our tests, the formation energies of CoSb, Co₂P, Zr₂Co, HfCo₂, FeGe, FeSi and Cr₃Si lay about 0.1 to 0.2 eV per atom above measured ones, but those of Pt's alloys with Cr or Fe (CrPt₃, FePt, FePt₃ and Fe₃Pt) lay about as far below.", "r²SCAN can give a metal moments that are too large, or that the real one lacks, and can choose the wrong order."], "values": {"formation_energy_eV_per_atom": -0.125, "energy_above_hull_meV_per_atom": 59, "cohesive_energy_eV_per_atom": 3.82, "band_gap_eV": 0.0, "states_at_fermi_level_per_eV_per_atom": 0.3, "unenhanced_sommerfeld_coefficient_mJ_per_K2_per_mol_of_atoms": 0.72, "density_g_per_cm3": 7.94, "volume_Å3_per_atom": 14.99, "magnetic_order": "ferrimagnetic", "kind_of_order_is_decided_in_this_method": true, "net_moment_μB_per_formula_unit": 1.93, "dimensions_of_bonding": 3, "is_polar": true, "nearest_neighbours_Å": {"Fe–As": 2.33, "Pd–As": 2.47}, "neighbours": {"Fe1": "6 As at 2.47 to 2.54 Å, 2 Fe at 2.86 and 2.87 Å and 2 Pd at 3.08 Å [FeAs₆ octahedron, angles 77 to 105°]", "Fe2": "6 As at 2.33 to 2.50 Å and 2 Fe at 2.86 and 2.87 Å [FeAs₆ octahedron, angles 73 to 103°]", "Fe3": "6 As at 2.42 to 2.60 Å and 2 Pd at 2.85 and 2.88 Å [FeAs₆ octahedron, angles 71 to 100°]", "Pd": "6 As at 2.47 to 2.61 Å and 4 Fe (1 at 2.85, 1 at 2.88 and 2 at 3.08 Å) [PdAs₆ octahedron, angles 74 to 103°]", "As1": "4 Fe (2 at 2.46, 1 at 2.47 and 1 at 2.50 Å), 2 Pd at 2.57 Å and 2 As at 2.95 Å", "As2": "4 Fe (1 at 2.33, 2 at 2.47 and 1 at 2.54 Å) and 2 Pd at 2.56 Å", "As3": "5 Fe (1 at 2.42, 2 at 2.45 and 2 at 2.48 Å) and 1 Pd at 2.61 Å", "As4": "5 Fe (2 at 2.47, 2 at 2.50 and 1 at 2.60 Å), 1 Pd at 2.47 Å and 2 As at 2.95 Å"}, "shortest_distances_of_other_pairs_Å": {"Pd–Pd": 3.44}, "lowest_mixture_of_other_formulas": [{"formula": "FeAs", "space_group": "Pnma", "share_of_atoms": 0.481, "formation_energy_eV_per_atom": -0.105, "structure_is_from": "the Materials Project"}, {"formula": "PdAs2", "space_group": "Pa-3", "share_of_atoms": 0.375, "formation_energy_eV_per_atom": -0.345, "structure_is_from": "the Materials Project"}, {"formula": "Fe14As", "space_group": "P-1", "share_of_atoms": 0.144, "formation_energy_eV_per_atom": -0.029, "structure_is_from": "our own calculations"}], "energy_above_that_mixture_meV_per_atom": 59}, "structure": {"cell": {"a": 5.619, "b": 3.44, "c": 6.204, "beta": 90.07}, "sites": [["Fe", "1a", 0, 0, 0], ["Fe", "1a", 0.4985, 0, 0.9095], ["Fe", "1b", 0.5086, 0.5, 0.5023], ["Pd", "1b", 0.0109, 0.5, 0.4126], ["As", "1a", 0.3161, 0, 0.2773], ["As", "1a", 0.7848, 0, 0.6392], ["As", "1b", 0.2181, 0.5, 0.7903], ["As", "1b", 0.7075, 0.5, 0.1236]], "relaxed_in": "r²SCAN", "before_relaxation": {"source": "a guess, made by putting other elements into another crystal's structure, and relaxing or resizing it with learned potentials", "space_group": "Pm", "cell": {"a": 5.554, "b": 3.562, "c": 6.171, "beta": 90.53}, "sites": [["Fe", "1a", 0, 0, 0], ["Fe", "1a", 0.4956, 0, 0.9088], ["Fe", "1b", 0.5109, 0.5, 0.5121], ["Pd", "1b", 0.0126, 0.5, 0.4071], ["As", "1a", 0.3195, 0, 0.2815], ["As", "1a", 0.7896, 0, 0.6369], ["As", "1b", 0.2139, 0.5, 0.7959], ["As", "1b", 0.6967, 0.5, 0.1194]]}}, "notes_on_the_results": {"notes": ["Through its 6 As, Fe1 shares faces with 2 Fe, edges with 2 Fe and 4 Pd, and corners with 12 Fe (Fe–As–Fe 124 to 136°). Through its 6 As, Fe2 shares faces with 2 Fe, edges with 6 Fe, and corners with 4 Fe (Fe–As–Fe 129 to 130°) and 8 Pd. Through its 6 As, Fe3 shares faces with 2 Pd, edges with 6 Fe, and corners with 8 Fe (Fe–As–Fe 124 to 136°) and 4 Pd. Through its 6 As, Pd shares faces with 2 Fe, edges with 4 Fe and 2 Pd, and corners with 12 Fe.", "The formation energy is relative to ferromagnetic bcc Fe, fcc Pd (ferromagnetic in r²SCAN, unlike the real metal; the moments lower that metal by about 10 meV per Pd atom) and black As (not its usual form).", "The relaxed crystal is itself among the listed phases, one built by analogy with a form of Fe₃NiAs₄."]}, "run_times": {"relaxation_and_ground_state": ["The learned potential PET-OMat, first guess at the structure, which DFT may not use (8 atoms): 9 s on 4 vCPUs (AMD EPYC).", "r²SCAN single point, 2 runs (8 atoms): 20 s (360 k-points, light settings) and 27 s (90 k-points, spin-polarised) on 4 vCPUs (AMD EPYC).", "r²SCAN single point, 36 runs (spin-polarised): from 12 s (8 atoms, 320 k-points, light settings) to 74 s (16 atoms, 192 k-points, light settings) on 16 vCPUs (AMD EPYC), summing to 17 min.", "r²SCAN relaxation, with its SCF unconverged (8 atoms, 336 k-points, spin-polarised): 2.5 min on 16 vCPUs (AMD EPYC).", "r²SCAN relaxation (8 atoms, 336 k-points, spin-polarised, 10 steps): 13 min on 16 vCPUs (AMD EPYC).", "r²SCAN relaxation, 3 runs: from 24 s (8 atoms, 320 k-points, 8 steps) to 95 s (16 atoms, 180 k-points, spin-polarised, 10 steps) on 16 vCPUs (AMD EPYC), summing to 2.7 min.", "r²SCAN single point with band energies (8 atoms, 672 k-points, bands at 492 k-points, spin-polarised): 29 s on 16 vCPUs (AMD EPYC).", "Together these used 9.7 vCPU-hours."]}}